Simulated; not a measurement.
{"formula": "ZnIn2Te2Se2", "space_group": "C2", "property": "relaxed structure and formation energy", "method": {"name": "r²SCAN+rVV10", "program": "dft"}, "notes": ["A learned potential took the relaxation's first steps, and DFT finished it. No distortion of lower symmetry was looked for, except any that an order of spins or orbitals brings, so the crystal may be unstable against one.", "The values with spin–orbit coupling rest on a further run, with no atom moved. All the others leave it out.", "The hull is built from a list of measured and predicted phases of these elements, in the same method. Most of those were relaxed by a learned potential and then loosely by DFT, which in a few left the potential's cell as it was.", "A label such as In1 counts that element's sites, in the structure's order.", "The formation energy is relative to hcp Zn, fcc In, trigonal Te and trigonal Se.", "Our list of phases has no other structure of this formula, so none was compared.", "Without spin–orbit coupling, a narrow gap in r²SCAN+rVV10 of a compound of Sb, Te, Hg or Tl can be too wide as well as too narrow.", "With spin–orbit coupling a gap in r²SCAN+rVV10 is usually too narrow, so it needn't be nearer the real one than the gap without."], "values": {"formation_energy_eV_per_atom": -0.588, "energy_above_hull_meV_per_atom": 17, "cohesive_energy_eV_per_atom": 3.07, "band_gap_eV": 1.1, "gap_is_direct": true, "least_direct_gap_eV": 1.1, "density_g_per_cm3": 5.56, "volume_Å3_per_atom": 30.22, "magnetic_order": "none", "formation_energy_with_spin_orbit_eV_per_atom": -0.585, "band_gap_with_spin_orbit_eV": 0.97, "least_direct_gap_with_spin_orbit_eV": 0.97, "dimensions_of_bonding": 3, "is_polar": true, "nearest_neighbours_Å": {"Zn–Se": 2.48, "In–Se": 2.62, "Zn–Te": 2.65}, "neighbours": {"Zn": "2 Se at 2.48 Å and 2 Te at 2.65 Å [ZnSe₂Te₂ tetrahedron, angles 102 to 114°]", "In1": "2 Se at 2.63 Å and 2 Te at 2.79 Å [InSe₂Te₂ tetrahedron]", "In2": "2 Se at 2.62 Å and 2 Te at 2.78 Å [InSe₂Te₂ tetrahedron, angles 105 to 119°]", "Te": "1 Zn at 2.65 Å and 2 In at 2.78 and 2.79 Å", "Se": "1 Zn at 2.48 Å and 2 In at 2.62 and 2.63 Å"}, "lowest_mixture_of_other_formulas": [{"formula": "ZnIn2Se4", "space_group": "I-4", "share_of_atoms": 0.5, "formation_energy_eV_per_atom": -0.737, "structure_is_from": "the Materials Project"}, {"formula": "ZnIn2Te4", "space_group": "I-4", "share_of_atoms": 0.5, "formation_energy_eV_per_atom": -0.473, "structure_is_from": "the Materials Project"}], "energy_above_that_mixture_meV_per_atom": 17}, "structure": {"cell": {"a": 8.342, "b": 11.852, "c": 5.961, "beta": 134.11}, "sites": [["Zn", "2a", 0, 0, 0], ["In", "2a", 0, 0.4974, 0], ["In", "2b", 0, 0.235, 0.5], ["Te", "4c", 0.2069, 0.8595, 0.4769], ["Se", "4c", 0.2457, 0.623, 0.9719]], "relaxed_in": "r²SCAN+rVV10", "before_relaxation": {"source": "a calculated one from the Open Quantum Materials Database", "space_group": "C2", "cell": {"a": 8.432, "b": 12.09, "c": 6.037, "beta": 133.97}, "sites": [["Zn", "2a", 0, 0, 0], ["In", "2a", 0, 0.4981, 0], ["In", "2b", 0, 0.2361, 0.5], ["Te", "4c", 0.2062, 0.8603, 0.4781], ["Se", "4c", 0.2458, 0.624, 0.9722]]}}, "notes_on_the_results": {"notes": ["Through its 2 Te and 2 Se, Zn shares corners with 8 In. Through its 2 Te and 2 Se, each In shares corners with 4 Zn and 4 In (In–Se/Te–In 102 to 103°).", "No moments survive from a start with parallel spins.", "The band gap is direct, at Γ."], "on_the_method": {"known_error": "On compounds with a large volume per atom in our tests, it missed measured formation enthalpies by 0.06 eV per atom and volumes by 1.7% on average. Its competing phases and elements may have used any of our builds. Put on one zero, their energies agreed within 0.13 meV per atom in nine of ten, but about one magnetic run in fifty ended in another state."}}, "run_times": {"relaxation_and_ground_state": ["The learned potential PET-MAD, first guess at the structure, which DFT may not use (7 atoms): 14 s on 4 vCPUs (AMD EPYC).", "r²SCAN+rVV10 single point, 3 runs (7 atoms): from 9 s (36 k-points) to 24 s (200 k-points) on 4 vCPUs (AMD EPYC), summing to 47 s.", "r²SCAN+rVV10 relaxation (7 atoms, 45 k-points, 6 steps): 20 s on 4 vCPUs (AMD EPYC).", "r²SCAN+rVV10 single point with band energies (7 atoms, 48 k-points, bands at 109 k-points): 11 s on 16 vCPUs (AMD EPYC).", "r²SCAN+rVV10 single point with band energies (7 atoms, 48 k-points, bands at 5 k-points): 12 s on 4 vCPUs (AMD EPYC).", "r²SCAN+rVV10+SOC single point with band energies, 2 runs (7 atoms, 36 k-points): 10 s (bands at 10 k-points) and 12 s (with a search for the band edges over many further k-points) on 16 vCPUs (AMD EPYC).", "Together these used 15 vCPU-minutes."]}}